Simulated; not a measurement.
{"formula": "Mg5Ti13O30", "space_group": "Cm", "property": "magnetic ground state among collinear orders", "method": {"name": "r²SCAN+U (U = 1.4 eV on Ti)", "program": "dft", "known_error": "On oxides and halides with a U in our tests, it told rightly whether a magnet has a net moment or is an antiferromagnet in 158 of 184, missed measured ordered moments by 0.3 μB on average, and gave an order to 10 of 11 that really have none. Its competing phases and elements may have used one too. Put on one zero, their energies agreed within 0.13 meV per atom in nine of ten, but about one magnetic run in fifty ended in another state."}, "notes": ["The moments are spins alone, and a site's is that within a sphere whose radius is about 0.4 of its atom's shortest bond.", "A label such as Ti1 counts that element's sites, in the structure's order.", "A U can give moments to a compound with one d electron that really has none, as it does the metal SrVO₃, and VO₂, whose ions really pair.", "With a U, an order of the d orbitals can distort a crystal far more than it really does."], "caution": "Some of these results are doubtful; see the notes after them.", "values": {"magnetic_order": "ferromagnetic", "kind_of_order_is_decided_in_this_method": false, "net_moment_μB_per_formula_unit": 2.0, "magnetisation_T": 0.042, "site_moments_μB": {"Ti1": 0.62, "Ti2": 0.63, "Ti6": 0.09, "Ti5": 0.04, "Ti3": 0.05, "Ti12": 0.52, "Ti8": 0.04, "O32": -0.03}, "list_of_orders_from_another_structure_or_filling": [{"order": "spins opposed in none of the Ti–Ti pairs at 3.25 Å, all at 5.22 Å, all at 6.36 Å and all at 10.57 Å", "energy_meV_per_magnetic_atom": -0.5}, {"order": "spins opposed in none of the Ti–Ti pairs at 3.25 Å, all at 5.22 Å, all at 6.36 Å and none at 10.57 Å", "energy_meV_per_magnetic_atom": -0.5}, {"order": "spins opposed in none of the Ti–Ti pairs at 3.25 Å, none at 5.22 Å, none at 6.36 Å and all at 10.57 Å", "energy_meV_per_magnetic_atom": -0.1}, {"order": "parallel spins", "energy_meV_per_magnetic_atom": 0}]}, "structure": {"cell": {"a": 10.448, "b": 20.053, "c": 10.575, "beta": 96.41}, "sites": [["Mg", "2a", 0, 0, 0], ["Mg", "2a", 0.1641, 0, 0.3317], ["Mg", "2a", 0.4993, 0, 0.0011], ["Mg", "2a", 0.6648, 0, 0.3319], ["Mg", "4b", 0.1564, 0.2499, 0.535], ["Mg", "4b", 0.3246, 0.2501, 0.8707], ["Mg", "4b", 0.4904, 0.2499, 0.2038], ["Ti", "2a", 0.3337, 0, 0.6664], ["Ti", "2a", 0.8334, 0, 0.667], ["Ti", "4b", 0.0482, 0.3419, 0.9787], ["Ti", "4b", 0.0491, 0.1587, 0.9808], ["Ti", "4b", 0.1067, 0.0936, 0.5546], ["Ti", "4b", 0.1068, 0.4064, 0.5544], ["Ti", "4b", 0.2162, 0.3415, 0.3111], ["Ti", "4b", 0.2168, 0.1581, 0.3132], ["Ti", "4b", 0.2722, 0.4068, 0.8923], ["Ti", "4b", 0.2729, 0.0933, 0.8927], ["Ti", "4b", 0.3807, 0.3398, 0.6474], ["Ti", "4b", 0.3834, 0.1586, 0.6464], ["Ti", "4b", 0.4381, 0.4089, 0.2232], ["Ti", "4b", 0.4389, 0.0913, 0.2246], ["O", "2a", 0.0093, 0, 0.1941], ["O", "2a", 0.1793, 0, 0.5301], ["O", "2a", 0.3442, 0, 0.8598], ["O", "2a", 0.5088, 0, 0.1953], ["O", "2a", 0.6826, 0, 0.529], ["O", "2a", 0.8438, 0, 0.8606], ["O", "4b", 0.0327, 0.1808, 0.5877], ["O", "4b", 0.0379, 0.3203, 0.584], ["O", "4b", 0.0643, 0.0917, 0.3731], ["O", "4b", 0.0671, 0.4076, 0.3717], ["O", "4b", 0.0871, 0.3444, 0.1637], ["O", "4b", 0.088, 0.1553, 0.1648], ["O", "4b", 0.1227, 0.4315, 0.9501], ["O", "4b", 0.1237, 0.0687, 0.9509], ["O", "4b", 0.1463, 0.2511, 0.3398], ["O", "4b", 0.1992, 0.1816, 0.9193], ["O", "4b", 0.1997, 0.3188, 0.9183], ["O", "4b", 0.2357, 0.0913, 0.7057], ["O", "4b", 0.2371, 0.4085, 0.7059], ["O", "4b", 0.2489, 0.1563, 0.4947], ["O", "4b", 0.2583, 0.346, 0.4952], ["O", "4b", 0.2881, 0.4317, 0.2806], ["O", "4b", 0.289, 0.0685, 0.2846], ["O", "4b", 0.3099, 0.2531, 0.6746], ["O", "4b", 0.3664, 0.3189, 0.2519], ["O", "4b", 0.3667, 0.1812, 0.2538], ["O", "4b", 0.3991, 0.0925, 0.0399], ["O", "4b", 0.4001, 0.4067, 0.0386], ["O", "4b", 0.421, 0.1573, 0.836], ["O", "4b", 0.4228, 0.3444, 0.8314], ["O", "4b", 0.4578, 0.4334, 0.618], ["O", "4b", 0.4588, 0.0652, 0.6161], ["O", "4b", 0.4803, 0.2511, 0.0092]], "relaxed_in": "r²SCAN+U (U = 1.4 eV on Ti)", "starting_structure": "a calculated one from the Materials Project"}, "ground_state": {"method": "r²SCAN+U", "program": "dft", "energy_above_hull_meV_per_atom": 0}, "notes_on_the_results": {"notes": ["By their coarse meshes of k-points, the list's energies can be several meV off.", "The runs in the list of orders had another structure, spin state or filling of the orbitals than the ground state, so their energies don't measure the coupling of its spins.", "The crystal's relaxation began in space group Pm with 48 atoms in the primitive cell, and didn't keep that symmetry.", "The magnetic order is undecided, since the lowest states are too close to rank with confidence. One of them has a net moment of 1.0 μB per formula unit, and the values are for another.", "This is the lowest state found from nine collinear starts. The list's distances and energies, per magnetic atom, are from rougher runs with fewer k-points, on the structure to which parallel spins first relaxed. With the two compared states relaxed and with the full k-points, the best other state (spins opposed in none of the pairs at 3.25 Å, all at 5.22 Å, none at 6.36 Å and none at 10.57 Å) lies 0.1 meV per magnetic atom higher. The list leaves out further states, from +3.6 up. The atoms that count as magnetic here are 15% of the Ti.", "Parallel spins gain 24 meV per magnetic atom by a distortion that changes the crystal's symmetry, to which an opposed order led, and the comparison allows for that.", "The electrons with a U may settle in several states, and this is the lowest that a search found in this cell. The orbitals with a U have less symmetry than the starting structure, and the atoms were free to follow."]}}